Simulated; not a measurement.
{"formula": "C8H5BrN4", "space_group": "P2_1/c", "property": "refractive index and optical absorption", "method": {"name": "r²SCAN+rVV10 by independent particles, moved to HSE06's gap, without excitons, local fields, phonons or spin–orbit coupling", "program": "dft", "known_error": "In our tests on three crystals of molecules or rare-gas atoms the refractive index was 6 to 9% too high, partly because their relaxed cells are denser than the measured ones."}, "notes": ["Local fields, which are strong in a molecule or a molecular ion, would lower the index most along its bonds, and can halve the birefringence.", "The onsets rest on HSE06's gap, which is too narrow in such crystals, and leave out excitons, which lower a real edge and so take back much of that error, or reverse it. In our two tests, that gap lay 0.3 and 0.4 eV above the measured edge of absorption.", "The remaining notes are on the crystal's structure and ground state.", "In a crystal of molecules, the gap in r²SCAN+rVV10 was typically 35 to 45% narrower than by G₀W₀ in our tests."], "values": {"refractive_index_at_long_wavelengths": 1.88, "electronic_permittivity": 3.53, "refractive_index_at_589_nm": 1.94, "refractive_index_at_589_nm_by_polarisation": {"at 59° from c": 1.63, "at 29° from a": 1.94, "along b": 2.22}, "birefringence_at_long_wavelengths": 0.517, "birefringence_at_589_nm": 0.591, "abbe_number": 18, "onset_of_direct_absorption_at_1_per_μm_eV": 4.12, "onset_above_band_gap_eV": 0.15, "onset_of_direct_absorption_at_10_per_μm_eV": 4.26, "direct_absorption_at_589_nm_per_μm": 0, "efficiency_of_an_ideal_solar_cell_0.5_μm_thick_by_direct_absorption_percent": 0.0}, "structure": {"cell": {"a": 5.366, "b": 21.215, "c": 7.913, "beta": 119.38}, "sites": [["C", "4e", 0.0381, 0.1173, 0.2388], ["C", "4e", 0.0414, 0.6552, 0.1522], ["C", "4e", 0.2068, 0.5355, 0.2257], ["C", "4e", 0.2052, 0.6283, 0.0795], ["C", "4e", 0.2293, 0.0693, 0.8792], ["C", "4e", 0.3053, 0.0302, 0.77], ["C", "4e", 0.4816, 0.1496, 0.8464], ["C", "4e", 0.482, 0.0568, 0.7059], ["H", "4e", 0.0974, 0.0517, 0.9379], ["H", "4e", 0.167, 0.1356, 0.1783], ["H", "4e", 0.2689, 0.6543, -0.0116], ["H", "4e", 0.445, 0.5294, 0.8771], ["H", "4e", 0.4482, 0.6983, 0.6236], ["N", "4e", 0.044, 0.5574, 0.2978], ["N", "4e", 0.288, 0.5684, 0.1166], ["N", "4e", 0.3169, 0.129, 0.9178], ["N", "4e", 0.4306, 0.6165, 0.7574], ["Br", "4e", 0.0706, 0.2404, 0.395]], "relaxed_in": "r²SCAN+rVV10", "starting_structure": "a measured one from the Crystallography Open Database"}, "ground_state": {"method": "r²SCAN+rVV10", "program": "dft", "energy_above_hull_meV_per_atom": 327, "magnetic_order": "none"}, "notes_on_the_results": {"notes": ["Every transition is moved up by 1.02 eV, which makes the least direct gap 3.97 eV, as in HSE06. That is also its band gap.", "The transition across r²SCAN+rVV10's least direct gap, at Γ, is weak: its Kane energy 2|p|²/m is 0.01 eV, as a mean over polarisations. The first transition at that point whose mean Kane energy is 1 eV or more lies 0.56 eV higher.", "Some polarisation reaches 1 per μm at 4.06 eV, and at 4.27 eV all of them do, a spread of 0.21 eV. The first polarisation lies at 30° from a and the last at 23° from a, 7° apart.", "Up to 11 eV, the mean ε₂, smoothed by 0.1 eV, has peaks of 5.5 at 4.5 eV, 4.4 at 6.9 eV and 2.5 at 8.7 eV.", "The remaining notes are on the crystal's structure and ground state.", "Its volume ends 5% smaller than in the measured structure from which it began. The calculation leaves out thermal and zero-point expansion."]}, "run_times": {"this_property": ["HSE06 single point with band energies (72 atoms, 12 k-points, bands at 8 k-points): 50 s on 32 vCPUs (Intel Xeon).", "r²SCAN+rVV10 single point with independent-particle optics (72 atoms, 24 k-points, 12-point k-mesh for the optics, 311 bands, k·p interpolation between the k-points): 45 s on 16 vCPUs (AMD EPYC).", "r²SCAN+rVV10 single point with independent-particle optics (72 atoms, 24 k-points, 1 k-point for the optics, 103 empty bands): 29 s on 16 vCPUs (AMD EPYC).", "Together these used 46 vCPU-minutes."]}}